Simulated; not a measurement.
{"formula": "Sc2TeSe2", "space_group": "Immm", "property": "Raman spectrum", "method": {"name": "harmonic modes at Γ, from force constants by displacements in r²SCAN+rVV10, and Born charges and Raman tensors by perturbation theory in r²SCAN, with Placzek's formula for a powder's areas at 532 nm and 300 K, off resonance", "program": "The DFT code, with our own scripts for the modes, their symmetries and their areas", "known_error": "In our tests on 40 insulators, half of 110 measured Raman lines were met within 1.4%, and nine in ten within 7%; the line of largest area was the one that is measured strongest in 8 of 10 crystals (whose spectra we took from memory), and no efficiency was set against a measured one."}, "notes": ["Strongest means of largest area. Widths aren't calculated, and a narrow line may stand taller.", "Only a few kinds of bond are examined in naming a mode's motion, so it may also stretch others.", "The values leave out spin–orbit coupling.", "The remaining notes are on the crystal's structure and ground state.", "Without spin–orbit coupling, a narrow gap in r²SCAN+rVV10 of a compound of Sb, Te, Hg or Tl can be too wide as well as too narrow.", "With spin–orbit coupling a gap in r²SCAN+rVV10 is usually too narrow, so it needn't be nearer the real one than the gap without."], "caution": "Some of these results are doubtful; see the notes after them.", "structure": {"cell": {"a": 3.96, "b": 5.354, "c": 12.522}, "sites": [["Sc", "4i", 0, 0, 0.1687], ["Te", "2b", 0, 0.5, 0.5], ["Se", "4j", 0.5, 0, 0.3142]], "relaxed_in": "r²SCAN+rVV10", "starting_structure": "a calculated one, made by putting other elements into a structure from the Materials Project or the Crystallography Open Database and relaxing it with the learned potential PET-OMat"}, "values": {"lines_allowed_by_symmetry": 6, "strongest_line_cm-1": 120, "strongest_line_percent_of_area": 69, "strongest_line_efficiency_1e-9_per_cm_per_sr": 11000, "total_efficiency_1e-9_per_cm_per_sr": 16000, "lines": [{"frequency_cm-1": 109, "symmetry": "B2g", "area_percent_of_strongest": "<1", "kinetic_energy_and_motion": "Se 71%, Sc 29%"}, {"frequency_cm-1": 119, "symmetry": "B3g", "area_percent_of_strongest": 6, "kinetic_energy_and_motion": "Sc 61%, Se 39%"}, {"frequency_cm-1": 120, "symmetry": "Ag", "area_percent_of_strongest": 100, "kinetic_energy_and_motion": "Se 90%"}, {"frequency_cm-1": 184, "symmetry": "B2g", "area_percent_of_strongest": 2, "kinetic_energy_and_motion": "Sc 71%, Se 29%; stretches Sc–Se"}, {"frequency_cm-1": 225, "symmetry": "B3g", "area_percent_of_strongest": 24, "kinetic_energy_and_motion": "Se 61%, Sc 39%; stretches Sc–Se"}, {"frequency_cm-1": 258, "symmetry": "Ag", "area_percent_of_strongest": 14, "kinetic_energy_and_motion": "Sc 90%; stretches Sc–Se"}], "optical_modes_by_where_symmetry_allows_them": {"Raman": "2Ag + 2B2g + 2B3g", "infrared": "2B1u + 2B2u + 2B3u"}, "mean_electronic_permittivity": 9.8}, "ground_state": {"method": "r²SCAN+rVV10", "program": "dft", "energy_above_hull_meV_per_atom": 33, "magnetic_order": "none"}, "notes_on_the_results": {"notes": ["In the vibration at 120 cm⁻¹, with the largest move of an atom taken as 0.1 Å, the first-order changes of length include −0.01 to +0.04 Å for Sc–Se (2.69 Å long) and +0.03 Å for Sc–Te (2.90 Å long).", "With a least direct gap of only 1.50 eV in r²SCAN+rVV10, the Raman strengths are rough, and in our test a gap of 1.2 eV gave ZnO the wrong strongest line. They grow fast as a gap narrows, so any error in the gap shows in them, and a laser of 2.33 eV that is near the real gap, or above it, gives other strengths, by resonance.", "A separate calculation of its harmonic spectrum, by frozen waves, found no imaginary mode at its own wavevectors."]}, "run_times": {"this_property": ["r²SCAN+rVV10 finite-difference Γ-point phonons with their ground state (5 atoms, 200 k-points): 27 s on 16 vCPUs (AMD EPYC).", "r²SCAN DFPT permittivity and Born charges with their ground state (5 atoms, 200 k-points, further k-points of its own for the field's response): 71 s on 4 vCPUs (Intel Xeon 6975P-C).", "r²SCAN DFPT Raman tensors and χ⁽²⁾ with their ground state (5 atoms, 72 k-points, 576-point k-mesh for the density and further k-points of its own for the field's response): 1.9 min on 16 vCPUs (AMD EPYC).", "Together these used 43 vCPU-minutes."]}}